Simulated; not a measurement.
{"formula": "SnN2S2", "space_group": "C2/m", "property": "phonon spectrum", "method": {"name": "harmonic phonons by finite displacements in r²SCAN+rVV10", "program": "The DFT code for the forces and phonopy 4.13 for the dynamical matrices, with our own scripts for the force constants, their interpolation and the sums", "known_error": "In our tests of r²SCAN on insulators without moments, the highest optical frequency at Γ, without any longitudinal shift, was typically 1.3% from the measured one (91 crystals) and the entropy at 298 K 1.2% (62), with nine in ten within about 6 and 4%, but one soft polar mode was 30% too low. Those tests had phonopy's usual interpolation, and not this one, which hasn't been tested against measurement. It's least sure for the softest sound waves, which it can make too stiff or too soft, and so for the displacements, above all in layers, chains or molecules."}, "notes": ["The force constants are from frozen waves at 6 distinct wavevectors, on a superlattice that is at least 7 Å across. One further wave was calculated apart, and the interpolation doesn't use it.", "The LO–TO splitting is from Born charges and ε∞ found by perturbation theory with r²SCAN.", "The sums over the modes are given whether or not the crystal survives to each temperature, and leave out anharmonicity and thermal expansion.", "An instability between the calculated wavevectors could be missed, as could a weak one to a uniform strain.", "The Debye temperature is that of a Debye spectrum with the same mean frequency, and can lie far from the usual one, which rests on the sound waves.", "Wavevectors q are in the reciprocal axes of the conventional cell.", "The values leave out spin–orbit coupling.", "The remaining notes are on the crystal's structure and ground state.", "The gap in r²SCAN+rVV10 is typically 20 to 30% too narrow, by our tests."], "caution": "Some of these results are doubtful; see the notes after them.", "structure": {"cell": {"a": 6.34, "b": 3.655, "c": 9.993, "beta": 107.83}, "sites": [["Sn", "2a", 0, 0, 0], ["N", "4i", 0.0787, 0, 0.5425], ["S", "4i", 0.4075, 0, 0.1539]], "relaxed_in": "r²SCAN+rVV10", "starting_structure": "a calculated one from the Alexandria database"}, "values": {"has_imaginary_modes": null, "highest_frequency_cm-1": 2404, "optical_frequencies_at_gamma_cm-1": [39, 44, 75, 83, 122, 203, 204, 211, 212, 317, 358, 2401], "frequencies_at_zone_boundary_cm-1": {"q = (0, 0, 1/2)": [13, 14, 25, 36, 41, 69, 83, 122, 203, 204, 211, 212, 317, 364, 2401], "q = (1, 0, 1/2)": [44, 70, 73, 82, 82, 99, 113, 175, 192, 249, 260, 289, 310, 317, 2404], "q = (1, 0, 0)": [45, 66, 79, 80, 83, 99, 113, 175, 192, 249, 260, 288, 310, 317, 2404], "q = (1/2, 1/2, 1/2)": [51, 51, 70, 76, 99, 104, 110, 175, 192, 249, 260, 290, 311, 317, 2402], "q = (1/2, 1/2, 0)": [52, 60, 66, 79, 99, 104, 109, 175, 192, 249, 260, 289, 310, 317, 2402]}, "dispersion_cm-1": {"(ζ, 0, 0)": {"ζ = 0": [0, 0, 0, 39, 45, 75, 83, 122, 203, 204, 212, 299, 317, 358, 2401], "ζ = 1/4*": [22, 36, 46, 51, 70, 77, 81, 120, 198, 221, 229, 308, 314, 347, 2402], "ζ = 1/2*": [47, 50, 63, 73, 73, 79, 116, 130, 193, 234, 264, 305, 308, 330, 2402], "ζ = 3/4*": [47, 64, 71, 80, 81, 93, 113, 164, 192, 245, 275, 282, 307, 324, 2403], "ζ = 1": [45, 66, 79, 80, 83, 99, 113, 175, 192, 249, 260, 288, 310, 317, 2404]}, "(0, ζ, 0)": {"ζ = 0": [0, 0, 0, 39, 45, 75, 83, 122, 203, 204, 211, 306, 317, 357, 2401], "ζ = 1/4*": [34, 50, 57, 64, 73, 90, 110, 121, 208, 211, 260, 309, 318, 329, 2401], "ζ = 1/2*": [49, 55, 68, 69, 99, 107, 129, 160, 222, 233, 271, 291, 303, 307, 2402], "ζ = 3/4*": [39, 57, 71, 71, 97, 108, 142, 164, 232, 239, 265, 276, 302, 308, 2403], "ζ = 1": [45, 66, 79, 80, 83, 99, 113, 175, 192, 249, 260, 288, 310, 317, 2404]}, "(0, 0, ζ)": {"ζ = 0": [0, 0, 0, 39, 45, 75, 83, 122, 203, 204, 211, 212, 317, 364, 2401], "ζ = 1/8*": [5, 5, 9, 38, 44, 74, 83, 122, 203, 204, 211, 212, 317, 364, 2401], "ζ = 1/4*": [9, 10, 17, 37, 43, 72, 83, 122, 203, 204, 211, 212, 317, 364, 2401], "ζ = 3/8*": [12, 13, 22, 36, 42, 70, 83, 122, 203, 204, 211, 212, 317, 364, 2401], "ζ = 1/2": [13, 14, 25, 36, 41, 69, 83, 122, 203, 204, 211, 212, 317, 364, 2401]}}, "density_of_states": {"bin_width_cm-1": 200, "percent_of_modes": [56, 37, 0, 0, 0, 0, 0, 0, 0, 0, 0, 0, 7]}, "mean_frequency_cm-1": 314, "mean_frequency_by_element_cm-1": {"Sn": 143, "N": 464, "S": 248}, "debye_temperature_of_the_mean_frequency_K": 602, "widest_gap_cm-1": 2037, "branch_groups": [{"branches": 8, "range_cm-1": [0, 175], "kinetic_energy_percent": {"N": 62, "Sn": 29}}, {"branches": 6, "range_cm-1": [192, 364], "kinetic_energy_percent": {"S": 88, "Sn": 12}}, {"branches": 1, "range_cm-1": [2401, 2404], "kinetic_energy_percent": {"N": 100}}], "zero_point_energy_meV_per_atom": 58.3, "vibrational_free_energy_meV_per_atom": {"50 K": 57, "100 K": 52, "200 K": 31, "298 K": 0, "600 K": -136, "1000 K": -371}, "vibrational_entropy_J_per_K_mol_atoms": {"50 K": 5.7, "100 K": 13.9, "200 K": 26.2, "298 K": 34.6, "600 K": 50.3, "1000 K": 62.3}, "isochoric_heat_capacity_J_per_K_mol_atoms": {"50 K": 8.8, "100 K": 14.9, "200 K": 20.2, "298 K": 21.7, "600 K": 23.1, "1000 K": 23.8}, "isochoric_specific_heat_at_298_K_J_per_g_K": 0.516, "mean_on_site_force_constant_N_per_m": {"Sn": 199, "N": 798, "S": 126}, "rms_displacement_along_one_axis_at_298_K_Å": null, "rms_displacement_along_one_axis_at_0_K_Å": null, "rms_displacement_by_axis_at_298_K_Å": null}, "ground_state": {"method": "r²SCAN+rVV10", "program": "dft", "energy_above_hull_meV_per_atom": 11, "magnetic_order": "none"}, "notes_on_the_results": {"notes": ["For the interpolation, each force constant, apart from the dipoles' part, which is summed by Ewald's method, is shared among its pair's periodic images, with weights that fall as the seventh power of their distance, and the shares are then adjusted to meet Born and Huang's conditions of rotational invariance and zero stress. That leaves the modes at the superlattice's own wavevectors as they were calculated.", "Calculated apart, the lowest mode is 19 cm⁻¹ at q = (1/4, 0, −1/8), where the interpolation gives 21.", "The optical frequencies at Γ are without the shift of the longitudinal modes, which takes none above the highest.", "The zone's boundary is listed only where a wave doubles the cell. The softest mode there has 66% of its kinetic energy on Sn and 34% on S, and moves the atoms mostly along a.", "A mode at Γ or on the zone's boundary is too soft, beside the calculation's noise, to be sure of its frequency or that it's real, so the displacements are unsettled and may be far off, and the sums at 50 to 200 K are less sure than the rest.", "The dispersion's lines are in the reciprocal axes of the conventional cell, and run from Γ up to the wave that doubles the primitive cell. A point with * is interpolated, which is least sure for the lowest branches, and can make a real mode imaginary, or an imaginary one real. At ζ = 0 the longitudinal modes have their shift for that direction. On a superlattice under 10 Å across, a low mode with * can be off by half or more, as one was in our test of HfVGe.", "The remaining notes are on the crystal's structure and ground state.", "The crystal's relaxation began in space group P-1 with 5 atoms in the primitive cell, and ended within 0.03 Å of the higher symmetry of space group C2/m."]}, "run_times": {"this_property": ["r²SCAN+rVV10 single point, 14 runs (5 atoms): from 9 s (320 k-points) to 17 s (288 k-points) on 4 vCPUs (AMD EPYC), summing to 3.5 min.", "r²SCAN+rVV10 single point, 42 runs: from 8 s (10 atoms, 144 k-points) to 37 s (40 atoms, 40 k-points) on 16 vCPUs (AMD EPYC), summing to 9.3 min.", "r²SCAN DFPT permittivity and Born charges with their ground state (5 atoms, 160 k-points, further k-points of its own for the field's response): 18 s on 16 vCPUs (AMD EPYC).", "phonopy, phonon spectrum and thermal properties from given force constants (5 atoms): 2 s on 4 vCPUs (AMD EPYC).", "phonopy, phonon spectrum and thermal properties from given force constants (5 atoms): 12 s on 1 vCPU (Intel Xeon).", "phonopy, phonon density of states from given force constants (5 atoms): 5 s on 1 vCPU (Intel Xeon).", "phonopy, phonon dispersion from given force constants (5 atoms): 1 s on 1 vCPU (Intel Xeon).", "Together these used 2.8 vCPU-hours."]}}